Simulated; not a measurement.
{"formula": "Li2CaGeO4", "space_group": "I-42m", "property": "lattice thermal conductivity", "of": {"temperature_K": 300}, "method": {"name": "the phonons' Boltzmann equation with three-phonon, four-phonon and isotope scattering, and wave-like tunnelling between branches, on forces from r²SCAN", "program": "The DFT code, phono3py 4.13 and FourPhonon 1.3, with our own scripts for the force constants", "known_error": "In our test of r²SCAN near 300 K on 44 crystals that are bonded in three dimensions, it lay typically 13% above single crystals' measured values and 50% above polycrystals', and one in ten was off by a factor of 2."}, "notes": ["The conductivity is a mean over directions, for the perfect lattice as it is at 0 K, whether or not that survives to this temperature.", "The force constants were fitted to the forces in 140 randomly displaced supercells, with Born charges found by perturbation theory with r²SCAN.", "The strongest bonds set the cubic forces' share, which says little of a loosely held atom.", "The carriers' medians are weighted by the heat that each mode carries, and that of the free path needn't be the product of the other two. These medians follow whichever modes still carry the heat, so more scattering can raise them.", "Branches are counted from the lowest at each wavevector.", "The phonons' mesh has 1,134 wavevectors, and a listed mode's share of the heat is that of all its equivalent wavevectors together. The modes nearest Γ also stand for the longer waves that the mesh misses, so their shares, and those of the lowest frequencies, depend on the mesh.", "Tunnelling between branches is in the conductivity, and is left out of the shares of the heat and of the medians.", "Wavevectors q are in the reciprocal axes of the conventional cell.", "The remaining notes are on the crystal's structure and ground state.", "The gap in r²SCAN is typically 20 to 30% too narrow, by our tests."], "structure": {"cell": {"a": 5.124, "c": 6.583}, "sites": [["Li", "4d", 0, 0.5, 0.25], ["Ca", "2a", 0, 0, 0], ["Ge", "2b", 0, 0, 0.5], ["O", "8i", 0.2019, 0.2019, 0.3508]], "relaxed_in": "r²SCAN", "starting_structure": "a measured one from the Crystallography Open Database"}, "values": {"conductivity_W_per_m_K": 7.5, "conductivity_by_axis_W_per_m_K": {"a": 8.6, "b": 8.6, "c": 5.5}, "isotopically_pure_conductivity_W_per_m_K": 7.7, "conductivity_in_100_nm_grains_W_per_m_K": 5.8, "conductivity_by_axis_within_one_100_nm_grain_W_per_m_K": {"a": 6.6, "b": 6.6, "c": 4.2}, "frequency_below_which_heat_is_carried_in_100_nm_grains_cm-1": {"50%": 116, "90%": 331}, "percent_of_heat_by_the_lowest_three_branches_in_100_nm_grains": 66, "lattice_thermal_diffusivity_mm2_per_s": 2.7, "isochoric_heat_capacity_MJ_per_m3_K": 2.81, "heat_carriers": {"median_free_path_nm": 20, "median_speed_km_per_s": 3.6, "median_lifetime_ps": 5.1, "percent_of_heat_capacity_that_carries_half_the_heat": 1.6}, "frequency_below_which_heat_is_carried_cm-1": {"50%": 103, "90%": 283}, "percent_of_heat_by_frequency_cm-1": {"0 to 50": 14, "50 to 100": 36, "100 to 150": 21, "150 to 200": 13, "200 to 250": 4, "250 to 300": 3, "300 to 350": 2, "350 to 400": 2, "over 400": 5}, "percent_of_heat_by_branch": {"1": 16, "2": 34, "3": 24, "4": 4, "5": 5, "6": 4, "7 to 24": 13}, "modes_that_carry_the_most_heat": [{"branch": 3, "at": "q = (1/9, 0, 1/7)", "equivalent_wavevectors": 8, "frequency_cm-1": 70, "speed_km_per_s": 6.9, "lifetime_ps": 11, "percent_of_heat": 3.9}, {"branch": 3, "at": "q = (1/9, 0, 0)", "equivalent_wavevectors": 4, "frequency_cm-1": 56, "speed_km_per_s": 7.7, "lifetime_ps": 15, "percent_of_heat": 3.8}, {"branch": 2, "at": "q = (1/9, 0, 0)", "equivalent_wavevectors": 4, "frequency_cm-1": 27, "speed_km_per_s": 3.6, "lifetime_ps": 51, "percent_of_heat": 2.9}, {"branch": 2, "at": "q = (1/9, 1/9, 1/7)", "equivalent_wavevectors": 8, "frequency_cm-1": 56, "speed_km_per_s": 4.4, "lifetime_ps": 22, "percent_of_heat": 2.8}, {"branch": 2, "at": "q = (1/9, 1/9, 0)", "equivalent_wavevectors": 4, "frequency_cm-1": 49, "speed_km_per_s": 4.7, "lifetime_ps": 26, "percent_of_heat": 2.1}, {"branch": 2, "at": "q = (1/9, 0, 1/7)", "equivalent_wavevectors": 8, "frequency_cm-1": 43, "speed_km_per_s": 4.2, "lifetime_ps": 16, "percent_of_heat": 2.1}, {"branch": 3, "at": "q = (2/9, 1/9, 1/7)", "equivalent_wavevectors": 16, "frequency_cm-1": 123, "speed_km_per_s": 6.0, "lifetime_ps": 4.7, "percent_of_heat": 1.9}, {"branch": 3, "at": "q = (1/9, 1/9, 1/7)", "equivalent_wavevectors": 8, "frequency_cm-1": 89, "speed_km_per_s": 6.7, "lifetime_ps": 6.0, "percent_of_heat": 1.7}], "heat_capacity_weighted_anharmonic_linewidth_percent_of_frequency": 1.9, "cubic_forces_at_classical_thermal_displacements_percent_of_harmonic": 16, "four_phonon_percent_of_heat_carrying_phonons_scattering": 13, "tunnelling_percent_of_conductivity": 5}, "ground_state": {"method": "r²SCAN", "program": "dft", "energy_above_hull_meV_per_atom": 0, "magnetic_order": "none"}, "notes_on_the_results": {"notes": ["The conductivity would be 19% higher without four-phonon scattering, and 1% lower in the relaxation-time approximation.", "Our own correction for the longest sound waves, which phono3py's mesh samples poorly, gives 10% of the conductivity.", "The grains' walls are taken to scatter every phonon. The conductivity in grains includes 0.36 W/(m K) of tunnelling, which was calculated again with the walls' scattering added to the modes' widths. The values by axis within one grain include tunnelling.", "Tunnelling isn't calculated again for the mean values without four-phonon scattering and with one isotope of each element, but is held at 0.35 W/(m K).", "By the fitted force constants, the lowest optical mode at Γ is 185 cm⁻¹, moving the atoms mostly along c, with 76% of its kinetic energy on Ca and 15% on O; and the lowest mode of the waves that double the cell, at the zone-boundary point q = (0, 0, 1), is 104 cm⁻¹, with 53% of its kinetic energy on O and 40% on Ca. A mode can be low because its atoms are heavy, so these shares needn't show which atom is held most loosely.", "A separate calculation of its harmonic spectrum, by frozen waves, found no imaginary mode at its own wavevectors."]}, "run_times": {"this_property": ["Drawing of randomly displaced supercells: 2 s on 4 vCPUs (AMD EPYC).", "r²SCAN single point, 144 runs: from 4 s (24 atoms, 12 k-points) to 28 s (40 atoms, 16 k-points) on 4 vCPUs, summing to 26 min.", "r²SCAN DFPT permittivity and Born charges with their ground state (8 atoms, 5×5×5 k-mesh, further k-points of its own for the field's response): 6 s on 4 vCPUs (AMD EPYC 9R45).", "phono3py and FourPhonon, phonon Boltzmann transport with three-phonon scattering and randomly sampled four-phonon processes, after a fit of force constants to given forces (8 atoms, 1,134 three-phonon q-points): 3.5 min on 16 vCPUs (AMD EPYC).", "Together these used 2.7 vCPU-hours."]}}